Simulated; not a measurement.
{"formula": "Nb3Ir", "space_group": "Pm-3n", "property": "relaxed structure and ground state", "method": {"name": "vdW-DF2", "program": "VASP 6.6.1", "in_general": "The crystal is relaxed with density functional theory in VASP, a plane-wave PAW code, using vdW-DF2, a nonlocal van der Waals functional, with spin. DFT starts from a learned potential's guess (PET-MAD or PET-OMat) where that lies near the starting structure, and from the starting structure too where the guess goes far. A few collinear magnetic orders are tried wherever a moment survives, and the relaxation keeps the starting symmetry unless such an order lowers it. All this is at 0 K, for perfectly ordered crystals, without zero-point energy, spin–orbit coupling or a Hubbard U. VASP gives the energies, forces and stresses, and our own optimiser moves the atoms and the cell, with the stress corrected for the finite cutoff."}, "structure": {"cell": {"a": 5.274}, "sites": [["Nb", "6c", 0.25, 0, 0.5], ["Ir", "2a", 0, 0, 0]], "relaxed_in": "vdW-DF2", "starting_structure": "a measured one from the Crystallography Open Database", "before_relaxation": {"space_group": "Pm-3n", "cell": {"a": 5.131}, "sites": [["Nb", "6c", 0.25, 0, 0.5], ["Ir", "2a", 0, 0, 0]]}}, "values": {"volume_Å3_per_atom": 18.34, "density_g_per_cm3": 10.66, "formation_energy_eV_per_atom": -0.418, "band_gap_eV": 0.0, "magnetic_order": "none"}, "measured": ["Measured at an unlisted temperature: a = 5.131 Å (Geller et al., Journal of the American Chemical Society 77, 1502, 1955; COD 4124664). The relaxed volume is 8.6% larger."], "notes_on_the_results": {"notes": ["Relaxed Nb₃Ir: space group Pm-3n, 8 atoms in the primitive cell, 18.34 Å³ per atom, 10.66 g/cm³", "Neighbours: Nb has 10 Nb (2 at 2.64 and 8 at 3.23 Å) and 4 Ir at 2.95 Å. Ir has 12 Nb at 2.95 Å [icosahedron].", "Formation energy: −0.418 eV per atom, from bcc Nb (space group Im-3m) and fcc Ir (space group Fm-3m).", "Magnetism: no moments. No lower state came from starting with parallel or opposed spins.", "Band gap (vdW-DF2): none, so it is a metal. The density of states at the Fermi level, averaged over about 0.1 eV, is 0.65 per eV per atom."]}, "run_times": {"this_calculation": ["VASP, vdW-DF2 single point, 8 runs (8 atoms): from 37 s (256 k-points, light settings) to 2.8 min (256 k-points, spin-polarised, light settings) on 16 vCPUs, summing to 10 min.", "VASP, vdW-DF2 single point (16 atoms, 128 k-points, spin-polarised, light settings): 13 min on 32 vCPUs (AMD EPYC).", "The learned potential PET-OMat, finite-difference Hessian to precondition DFT's relaxation (8 atoms): 6 s on 4 vCPUs (Intel Xeon).", "VASP, vdW-DF2 relaxation (8 atoms, 128 k-points, 3 steps): 1.9 min on 16 vCPUs (Intel Xeon).", "VASP, vdW-DF2 single point with band energies (8 atoms, 500 k-points, bands at 48 k-points): 91 s on 16 vCPUs (Intel Xeon).", "Together these used 11 vCPU-hours."]}}